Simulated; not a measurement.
{"title": "The resistivity that dilute O adds to Rh", "method": "Plane-wave PAW DFT in our DFT code, at 570 eV with a Fermi–Dirac smearing of 0.1 eV. In a small cell of 64 sites, r²SCAN relaxed each defect from one or more shaken starts with no symmetry, and the lowest end was searched for lower electronic and magnetic states in each functional but LAK, which is run without spin, and only where r²SCAN finds no moment. A moment that gains under 0.01 eV is dropped. That form, and up to two within 0.2 eV of it, were then relaxed with their symmetry held in a large cell of 216 sites at the crystal's own lattice, which chose between them. The resistivity is that of a lone defect in the infinite metal, to all orders in the large cell's self-consistent potential (on 3×3×3 k-points), and is averaged over its equivalent sites and orientations. One at.% is one defect for each 100 of the crystal's atoms. PBEsol, RPBE and LAK take the same structure, scaled to their own volume of the crystal. It's the cold, dilute limit, with no phonons, clusters or Kondo effect, and with no spin–orbit coupling unless that is named.", "our tests": "In our r²SCAN tests on about ten symmetric defects in six good metals, a denser mesh or a smearing of 0.04 eV changed the resistivity by at most 2%, and a cell of half the size by at most 4% (or 5% for one very weak scatterer). On 28 impurities' places, about twice as many fresh starts of the same kinds found nothing lower by more than about 0.01 eV, but other kinds of start often did. The functionals' spread is no bound on the error. Every guest between the sites also had a separate search, which began with it in a host atom's place. That found a lower form for about one in twelve, all in compounds, and their records give that form or tell of it. About half of all the guests between the sites also had a wider search in VASP, which led to a form lower than ours for about 4% of them, so some of the rest probably have one too. Where H, B, C, N, O, F, P, S, Cl or Ar stands for a host atom, it was also searched from farther off that site. That found a lower form or pair at about one site in five, as their records say. Other guests had that search only in a few roomy hosts. About 600 of the searched sites also had a wider search in VASP, which led to a still lower form or pair at about 4% of them, so some of the rest probably have one too.", "lab check": "This method passed its lab check on elemental metals. The main method differed from the measured residual resistivities of 67 solutes and vacancies, in 12 elemental metals, by 30% on average, where our limit for passing is 35%. The 6 vacancies were off by a factor of 1.6 on average (5 too high), and the 12 solutes in cobalt by a factor of 1.6 on average (11 too low). The worst was a magnetic solute, too low by a factor of 4.9 in r²SCAN, but within a quarter in three other functionals. The main method differed from 6 less certain values, among them Ru's only two, by a factor of 2.3 on average. We found no measurement for Rh, Ir or a compound.", "host": {"formula": "Rh", "structure": "fcc", "space group": "Fm-3m (225)", "a, b and c in r²SCAN, Å": [3.802, 3.802, 3.802]}, "defects": [{"defect": "O between the sites", "the added resistivity in the dilute limit, in µΩ·cm per at.%, as a mean over directions": {"r²SCAN": 3.41, "PBEsol": 3.51, "RPBE": 3.54, "LAK": 3.36}, "the methods' range, as % of their mean": 5, "that resistivity from the small cell, in r²SCAN": {"relaxed": 3.26}, "the relaxed defect, in r²SCAN": {"nearest atoms' distances from it, Å (and those of their sites in the perfect crystal)": ["4 Rh at 1.91 (1.65)"], "largest move of a host atom, Å": 0.26, "swelling of the crystal at a fixed number of sites, Å³, from the stress": 12.5, "Bader charge, e": -0.87}, "search": {"starts": 5, "of which ended in this form": 2, "next lowest ends, in r²SCAN": [{"eV higher, in the small cell": 0.78, "nearest atoms": {"Rh": 6}, "shortest distance, Å": 2.04}]}, "doubts": ["Some of these results are doubtful; see the notes after them."], "notes_on_the_results": {"doubts": ["Its r²SCAN energy of formation is about 0.3 eV lower than in the small cell, and so may not have converged."]}}, {"defect": "O bound to a vacancy on the Rh site", "the added resistivity in the dilute limit, in µΩ·cm per at.%, as a mean over directions": {"r²SCAN": 3.89, "PBEsol": 3.92, "RPBE": 3.93, "LAK": 3.89}, "the methods' range, as % of their mean": 1, "that resistivity from the small cell, in r²SCAN": {"relaxed": 3.89, "with the host's atoms left on their sites": 3.66}, "the relaxed defect, in r²SCAN": {"nearest atoms' distances from it, Å (and those of their sites in the perfect crystal)": ["3 Rh at 1.97 (1.93)"], "largest move of a host atom, Å": 0.07, "distance from the site's middle, Å": 1.05, "swelling of the crystal at a fixed number of sites, Å³, from the stress": 0.5, "Bader charge, e": -0.8}, "search": {"starts": 4, "of which ended in this form": 2, "next lowest ends, in r²SCAN": [{"eV higher, in the small cell": 0.32, "nearest atoms": {"Rh": 4}, "shortest distance, Å": 2.12}]}}], "where it sits": {"about": "Each place's energy over the lowest one's, in eV, with any host atom that it replaces returned to the crystal. Vibrations are left out, and this doesn't say how much dissolves.", "between the sites": {"r²SCAN": 0.0, "PBEsol": 0.0, "RPBE": 0.0}, "bound to a vacancy on the Rh site": {"r²SCAN": 0.32, "PBEsol": 0.29, "RPBE": 0.21}}, "series": ["The resistivity of O between the sites in conductors for wiring", "The resistivity of foreign atoms between the sites of Rh", "The resistivity of O in place of an atom in conductors for wiring", "The resistivity of foreign atoms on the Rh site of Rh"], "structures, in r²SCAN": {"crystal": {"primitive vectors, Å": [[0.0, 1.9011, 1.9011], [1.9011, 0.0, 1.9011], [1.9011, 1.9011, 0.0]], "atoms, Å": ["Rh 0 0 0"], "supercell, in primitive vectors": [[6, 0, 0], [0, 6, 0], [0, 0, 6]]}, "O between the sites": {"place in the crystal, Å": [0.951, 0.951, 0.951], "nearest atoms, from there": ["O 0 0 0", "Rh -1.102 -1.102 -1.102", "Rh 1.102 1.102 -1.102", "Rh 1.102 -1.102 1.102", "Rh -1.102 1.102 1.102", "Rh 2.866 0.957 0.957", "Rh -0.957 -2.866 0.957", "Rh -0.957 0.957 -2.866", "Rh 0.957 2.866 0.957", "Rh -2.866 -0.957 0.957", "Rh 0.957 0.957 2.866", "Rh -0.957 -0.957 2.866", "Rh -2.866 0.957 -0.957", "Rh -0.957 2.866 -0.957", "Rh 0.957 -0.957 -2.866", "Rh 0.957 -2.866 -0.957", "Rh 2.866 -0.957 -0.957"]}, "O bound to a vacancy on the Rh site": {"place in the crystal, Å": [0.0, 0.0, 0.0], "nearest atoms, from there": ["O 0.604 0.604 0.604", "Rh -1.879 -1.879 -0.001", "Rh -1.879 -0.001 -1.879", "Rh -0.001 -1.879 -1.879", "Rh -0.018 -1.92 1.9", "Rh -0.018 1.9 -1.92", "Rh -1.92 -0.018 1.9", "Rh -1.92 1.9 -0.018", "Rh 1.9 -0.018 -1.92", "Rh 1.9 -1.92 -0.018", "Rh 1.916 1.916 -0.068", "Rh 1.916 -0.068 1.916", "Rh -0.068 1.916 1.916", "Rh -3.786 -0.002 -0.002", "Rh -0.002 -3.786 -0.002", "Rh -0.002 -0.002 -3.786", "Rh -0.018 -0.018 3.806", "Rh -0.018 3.806 -0.018", "Rh 3.806 -0.018 -0.018", "Rh -3.796 -1.899 -1.899", "Rh -1.899 -3.796 -1.899", "Rh -1.899 -1.899 -3.796"]}}, "run_times": ["r²SCAN relaxation of the perfect crystal in our DFT code (1 atoms): 4 s on 8 vCPUs (AMD EPYC).", "r²SCAN relaxations from several starts, without symmetry, in our DFT code, 2 runs (64 to 65 atoms): 900 to 1,229 s each on 16 vCPUs (AMD EPYC).", "r²SCAN search for lower electronic states in our DFT code, 2 runs (64 to 65 atoms): 642 to 758 s each on 16 vCPUs (AMD EPYC).", "PBEsol stresses of the perfect crystal, for its volume, in our DFT code (1 atoms): 6 s on 8 vCPUs (AMD EPYC).", "PBEsol search for lower electronic states in our DFT code, 2 runs (64 to 65 atoms): 288 to 340 s each on 16 vCPUs (AMD EPYC).", "RPBE stresses of the perfect crystal, for its volume, in our DFT code (1 atoms): 6 s on 8 vCPUs (AMD EPYC).", "RPBE search for lower electronic states in our DFT code, 2 runs (64 to 65 atoms): 324 to 377 s each on 16 vCPUs (AMD EPYC).", "r²SCAN relaxation in our DFT code, 2 runs (216 to 217 atoms): 154 to 314 s each on 16 vCPUs (AMD EPYC).", "r²SCAN residual resistivity in our DFT code, 5 runs (64 to 217 atoms): 55 to 449 s each on 16 vCPUs (AMD EPYC).", "PBEsol residual resistivity in our DFT code, 2 runs (216 to 217 atoms): 285 to 357 s each on 16 vCPUs (AMD EPYC).", "RPBE residual resistivity in our DFT code (217 atoms): 383 s on 16 vCPUs (AMD EPYC).", "LAK stresses of the perfect crystal, for its volume, in our DFT code (1 atoms): 7 s on 8 vCPUs (AMD EPYC).", "LAK residual resistivity in our DFT code (217 atoms): 297 s on 16 vCPUs (AMD EPYC).", "r²SCAN single point on the perfect supercell in our DFT code, 2 runs (64 to 216 atoms): 8 to 33 s each on 16 vCPUs (AMD EPYC).", "PBEsol single point on the perfect supercell in our DFT code (216 atoms): 31 s on 16 vCPUs (AMD EPYC).", "RPBE single point on the perfect supercell in our DFT code (216 atoms): 27 s on 16 vCPUs (AMD EPYC).", "r²SCAN stresses of the perfect crystal, for its volume, in our DFT code (1 atoms): 9 s on 8 vCPUs (AMD EPYC).", "RPBE residual resistivity in our DFT code, in which at least one calculation stopped for want of memory: 326 s on 16 vCPUs (AMD EPYC).", "RPBE residual resistivity in our DFT code (216 atoms): 25 s on one H200.", "LAK residual resistivity in our DFT code, in which at least one calculation stopped for want of memory: 221 s on 16 vCPUs (AMD EPYC).", "LAK residual resistivity in our DFT code (216 atoms): 31 s on one H200."]}